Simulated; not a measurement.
{"series": "the O vacancy + H₂ → 2 H on its cations, at the vacancy that O95 leaves in a stack of amorphous Al₂O₃ on amorphous InGa₃Zn₂O₈, and in stacks made from the same glass, by the channel's share of In among In and Ga", "what_changes": "the channel's share of In among In and Ga, and with it the glass's own bonds and built-in field, as it rearranged when its cations were replaced. So a change between members is partly an accident of this small cell, and needn't have the sign of the mean over a film", "about": "These values are gathered from the members' own records, and the series may have further members that aren't given here. A pair of members is compared in the methods that have both. The methods disagree on it if two put it in opposite orders, each by more than any stated margin, and it's otherwise too close to tell if one is within that margin. Signs are counted likewise. A percentage is null where the mean size is within the margin. Agreement between methods doesn't show that they're right.", "quantities": [{"quantity": "the reverse barrier, in eV", "methods_and_checks": ["Plane-wave PAW DFT, with waves that fade out about a cutoff of 510 eV and end at 561, the one k-point (¼, ¼, ¼) and 0.01 eV of Gaussian smearing. A learned potential proposed each route, and r²SCAN and HSE06 each relaxed its ends and its elastic band, unless a member's note says otherwise. The other hybrids are single points on HSE06's path, and the other functionals on r²SCAN's. Each member has its own lowest route, so the partner atoms can differ, as well as what the series changes. A route has a start and an end. Each is this route's own local minimum, with the reactants or the products side by side, and their lowest form can lie well under it. A site alone was relaxed once from the clean stack's structure, with no search for lower forms. Against 10 measured activation energies of H₂'s reaction with dangling bonds and of the H's loss, with zero-point terms, HSE06 was 0.35 eV off on average (16% of their size). That missed our marks, but beat predicting no change between like cases. The others' mean misses were: HISS 0.36 eV (17%), r²SCAN 0.39 eV (18%). At the Si and Ge of a channel, its barriers counted from H₂ in the gas were on average 0.33 eV too low (21%), and its energies to free an H atom 0.48 eV too high (18%). Some of the measured barriers count from H₂ dissolved in the oxide, which could move that first error by 0.1 eV (6%) either way. Those are all in Si, SiGe, SiC or SiO₂, and no other material's, passivant's or step's energy was checked."], "members": [{"member": "25%: a vacancy of O, with amorphous InGa₃Zn₂O₈", "note": "The two paths differ in whether Ga29–O261 changes, so some of the functionals' spread may come from that.", "HSE06": 0.88, "HISS": 0.95, "r²SCAN": 0.84, "r²SCAN+rVV10": 0.83, "RPBE": 0.69}, {"member": "50%: a vacancy of O, with amorphous InGaZnO₄", "note": "The two paths differ in whether In37–O68 and Zn60–O81 change, so some of the functionals' spread may come from that.", "HSE06": 1.1, "r²SCAN": 0.79, "r²SCAN+rVV10": 0.75, "RPBE": 0.54}, {"member": "75%: a vacancy of O, with amorphous In₃GaZn₂O₈", "note": "In HSE06 and r²SCAN the start's H₂ is stretched, so it is bound to the site and not free. In HSE06 and r²SCAN the program warned that an end may lie above its minimum, which would make the barrier from it too low. In HSE06 an atom over 5 Å away moves by over 0.4 Å between the ends, so the energies may include a change in the stack itself. In HSE06 the path passes a well of at least 1.00 eV, so it is more than one step, and only one of its tops was climbed. In HSE06 the path dips at least 1.00 eV under its start on that side of the top, so the barrier from that dip is higher. In r²SCAN the path passes a well of at least 0.96 eV, so it is more than one step, and only one of its tops was climbed. In r²SCAN the path dips at least 0.96 eV under its start on that side of the top, so the barrier from that dip is higher. The two paths differ in whether Ga18–O129, In31–O218, In38–In39, In38–O138, Zn43–O129, Zn48–O67, Zn53–O102, Ga18–O85, In21–O67, In29–O245, In30–O140, In33–O127, In38–O132, In39–O102, Zn41–O81, Zn53–O129 and Zn57–H272 change, so some of the functionals' spread may come from that. HSE06's start relaxed to another structure than r²SCAN's, with an atom over 0.7 Å away, so their reaction energies and the barriers from there can't be compared.", "HSE06": 1.17, "HISS": 1.4, "r²SCAN": 1.05, "r²SCAN+rVV10": 1.02, "RPBE": 0.79}]}, {"quantity": "the top's height over the separated reactants, with the site neutral, any molecule in the gas and any carrier at the band edge of the material that each member names, in eV", "methods_and_checks": ["Plane-wave PAW DFT, with waves that fade out about a cutoff of 510 eV and end at 561, the one k-point (¼, ¼, ¼) and 0.01 eV of Gaussian smearing. A learned potential proposed each route, and r²SCAN and HSE06 each relaxed its ends and its elastic band, unless a member's note says otherwise. The other hybrids are single points on HSE06's path, and the other functionals on r²SCAN's. Each member has its own lowest route, so the partner atoms can differ, as well as what the series changes. A route has a start and an end. Each is this route's own local minimum, with the reactants or the products side by side, and their lowest form can lie well under it. A site alone was relaxed once from the clean stack's structure, with no search for lower forms. Against 10 measured activation energies of H₂'s reaction with dangling bonds and of the H's loss, with zero-point terms, HSE06 was 0.35 eV off on average (16% of their size). That missed our marks, but beat predicting no change between like cases. The others' mean misses were: HISS 0.36 eV (17%), r²SCAN 0.39 eV (18%). At the Si and Ge of a channel, its barriers counted from H₂ in the gas were on average 0.33 eV too low (21%), and its energies to free an H atom 0.48 eV too high (18%). Some of the measured barriers count from H₂ dissolved in the oxide, which could move that first error by 0.1 eV (6%) either way. Those are all in Si, SiGe, SiC or SiO₂, and no other material's, passivant's or step's energy was checked."], "members": [{"member": "25%: a vacancy of O, with amorphous InGa₃Zn₂O₈", "note": "The two paths differ in whether Ga29–O261 changes, so some of the functionals' spread may come from that."}, {"member": "75%: a vacancy of O, with amorphous In₃GaZn₂O₈", "note": "In HSE06 and r²SCAN the start's H₂ is stretched, so it is bound to the site and not free. In HSE06 and r²SCAN the program warned that an end may lie above its minimum, which would make the barrier from it too low. In HSE06 an atom over 5 Å away moves by over 0.4 Å between the ends, so the energies may include a change in the stack itself. In HSE06 the path passes a well of at least 1.00 eV, so it is more than one step, and only one of its tops was climbed. In HSE06 the path dips at least 1.00 eV under its start on that side of the top, so the barrier from that dip is higher. In r²SCAN the path passes a well of at least 0.96 eV, so it is more than one step, and only one of its tops was climbed. In r²SCAN the path dips at least 0.96 eV under its start on that side of the top, so the barrier from that dip is higher. The two paths differ in whether Ga18–O129, In31–O218, In38–In39, In38–O138, Zn43–O129, Zn48–O67, Zn53–O102, Ga18–O85, In21–O67, In29–O245, In30–O140, In33–O127, In38–O132, In39–O102, Zn41–O81, Zn53–O129 and Zn57–H272 change, so some of the functionals' spread may come from that. HSE06's start relaxed to another structure than r²SCAN's, with an atom over 0.7 Å away, so their reaction energies and the barriers from there can't be compared."}]}]}